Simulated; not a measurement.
{"formula": "K3Zn2F7", "space_group": "I4/mmm", "property": "lattice thermal conductivity", "of": {"temperature_K": 300}, "method": {"name": "the phonons' Boltzmann equation with three-phonon, four-phonon and isotope scattering, and wave-like tunnelling between branches, on forces from r²SCAN", "program": "The DFT code, phono3py 4.13 and FourPhonon 1.3, with our own scripts for the force constants", "known_error": "In our test of r²SCAN near 300 K on 7 crystals with such strongly damped phonons, it was typically a factor of 1.4 from the measured value, and mostly too low."}, "notes": ["The conductivity is a mean over directions, for the perfect lattice as it is at 0 K, whether or not that survives to this temperature.", "The force constants were fitted to the forces in 76 randomly displaced supercells, with Born charges found by perturbation theory with r²SCAN.", "The strongest bonds set the cubic forces' share, which says little of a loosely held atom.", "The carriers' medians are weighted by the heat that each mode carries, and that of the free path needn't be the product of the other two. These medians follow whichever modes still carry the heat, so more scattering can raise them.", "Branches are counted from the lowest at each wavevector.", "The phonons' mesh has 726 wavevectors, and a listed mode's share of the heat is that of all its equivalent wavevectors together. The modes nearest Γ also stand for the longer waves that the mesh misses, so their shares, and those of the lowest frequencies, depend on the mesh. The four-phonon rates are sampled at random, so the lifetime and share of a mode that is scattered mostly that way can be far off.", "Tunnelling between branches is in the conductivity, and is left out of the shares of the heat and of the medians.", "An element's sites are numbered in the order in which the structure lists them.", "Wavevectors q are in the reciprocal axes of the conventional cell.", "The remaining notes are on the crystal's structure and ground state.", "The gap of a halide in r²SCAN is typically 25 to 35% too narrow, by our tests."], "caution": "Some of these results are doubtful; see the notes after them.", "structure": {"cell": {"a": 4.05, "c": 21.085}, "sites": [["K", "2a", 0, 0, 0], ["K", "4e", 0, 0, 0.1844], ["Zn", "4e", 0, 0, 0.4035], ["F", "2b", 0, 0, 0.5], ["F", "4e", 0, 0, 0.3083], ["F", "8g", 0, 0.5, 0.0949]], "relaxed_in": "r²SCAN", "starting_structure": "a measured one from the Crystallography Open Database"}, "values": {"conductivity_W_per_m_K": 2.0, "conductivity_by_axis_W_per_m_K": {"a": 2.4, "b": 2.4, "c": 1.4}, "isotopically_pure_conductivity_W_per_m_K": 2.0, "conductivity_in_100_nm_grains_W_per_m_K": 1.8, "conductivity_by_axis_within_one_100_nm_grain_W_per_m_K": {"a": 2.1, "b": 2.1, "c": 1.1}, "frequency_below_which_heat_is_carried_in_100_nm_grains_cm-1": {"50%": 78, "90%": 289}, "percent_of_heat_by_the_lowest_three_branches_in_100_nm_grains": 52, "lattice_thermal_diffusivity_mm2_per_s": 0.78, "isochoric_heat_capacity_MJ_per_m3_K": 2.6, "heat_carriers": {"median_free_path_nm": 6.3, "median_speed_km_per_s": 2.5, "median_lifetime_ps": 2.4, "percent_of_heat_capacity_that_carries_half_the_heat": 1.4}, "frequency_below_which_heat_is_carried_cm-1": {"50%": 67, "90%": 243}, "percent_of_heat_by_frequency_cm-1": {"0 to 50": 36, "50 to 100": 31, "100 to 150": 9, "150 to 200": 6, "200 to 250": 7, "250 to 300": 1, "300 to 350": 3, "350 to 400": 3, "over 400": 2}, "percent_of_heat_by_branch": {"1": 19, "2": 19, "3": 20, "4": 6, "5": 4, "6": 1, "7 to 36": 30}, "modes_that_carry_the_most_heat": [{"branch": 3, "at": "q = (1/11, 0, 1/3)", "equivalent_wavevectors": 8, "frequency_cm-1": 47, "speed_km_per_s": 4.9, "lifetime_ps": 8.1, "percent_of_heat": 5.2}, {"branch": 3, "at": "q = (1/11, 0, 0)", "equivalent_wavevectors": 4, "frequency_cm-1": 40, "speed_km_per_s": 5.2, "lifetime_ps": 7.7, "percent_of_heat": 3.7}, {"branch": 1, "at": "q = (1/11, 0, 0)", "equivalent_wavevectors": 4, "frequency_cm-1": 19, "speed_km_per_s": 2.6, "lifetime_ps": 22, "percent_of_heat": 2.6}, {"branch": 3, "at": "q = (1/11, 1/11, 1/3)", "equivalent_wavevectors": 8, "frequency_cm-1": 59, "speed_km_per_s": 4.5, "lifetime_ps": 4.3, "percent_of_heat": 2.2}, {"branch": 1, "at": "q = (0, 0, 1/3)", "equivalent_wavevectors": 2, "frequency_cm-1": 13, "speed_km_per_s": 2.4, "lifetime_ps": 66, "percent_of_heat": 2.1}, {"branch": 2, "at": "q = (0, 0, 1/3)", "equivalent_wavevectors": 2, "frequency_cm-1": 13, "speed_km_per_s": 2.4, "lifetime_ps": 66, "percent_of_heat": 2.1}, {"branch": 3, "at": "q = (0, 0, 1/3)", "equivalent_wavevectors": 2, "frequency_cm-1": 28, "speed_km_per_s": 5.3, "lifetime_ps": 14, "percent_of_heat": 2.0}, {"branch": 2, "at": "q = (1/11, 0, 1/3)", "equivalent_wavevectors": 8, "frequency_cm-1": 26, "speed_km_per_s": 2.9, "lifetime_ps": 7.9, "percent_of_heat": 1.9}], "heat_capacity_weighted_anharmonic_linewidth_percent_of_frequency": 6.7, "that_linewidth_without_four_phonon_scattering_percent": 4.1, "cubic_forces_at_classical_thermal_displacements_percent_of_harmonic": 25, "four_phonon_percent_of_heat_carrying_phonons_scattering": 21, "tunnelling_percent_of_conductivity": 23}, "ground_state": {"method": "r²SCAN", "program": "dft", "energy_above_hull_meV_per_atom": 0, "magnetic_order": "none"}, "notes_on_the_results": {"notes": ["The conductivity would be 27% higher without four-phonon scattering, and unchanged in the relaxation-time approximation.", "Our own correction for the longest sound waves, which phono3py's mesh samples poorly, gives 8% of the conductivity.", "The grains' walls are taken to scatter every phonon. The conductivity in grains includes 0.47 W/(m K) of tunnelling, which was calculated again with the walls' scattering added to the modes' widths. The values by axis within one grain include tunnelling.", "Tunnelling isn't calculated again for the mean values without four-phonon scattering and with one isotope of each element, but is held at 0.47 W/(m K).", "By the fitted force constants, the lowest optical mode at Γ is 65 cm⁻¹, moving the atoms mostly perpendicular to c, with 37% of its kinetic energy on Zn, 32% on F (23% on F3) and 31% on K (31% on K2); and the lowest mode of the waves that double the cell, at the zone-boundary point q = (0, 0, 1), is 31 cm⁻¹, moving the atoms mostly perpendicular to c, with 37% of its kinetic energy on Zn, 35% on F (22% on F3) and 27% on K (14% on K2 and 13% on K1). Under 40 cm⁻¹ the fit can be off by tens of cm⁻¹, and can hide a weak instability. A mode can be low because its atoms are heavy, so these shares needn't show which atom is held most loosely.", "At 300 K its phonons are strongly damped. Heat then also shifts their frequencies, which is left out, and can change the value by a third or more.", "A separate calculation of its harmonic spectrum, by frozen waves, found no imaginary mode at its own wavevectors."]}, "run_times": {"this_property": ["Drawing of randomly displaced supercells: 1 s on 4 vCPUs (Intel Xeon).", "r²SCAN single point, 38 runs: from 10 s (36 atoms, 6 k-points) to 25 s (48 atoms, 2×2×2 k-mesh) on 4 vCPUs, summing to 11 min.", "r²SCAN single point, 42 runs: from 8 s (60 atoms, 6 k-points) to 17 s (60 atoms, 10 k-points) on 16 vCPUs (AMD EPYC), summing to 7.4 min.", "r²SCAN DFPT permittivity and Born charges with their ground state (12 atoms, 64 k-points, further k-points of its own for the field's response): 8 s on 16 vCPUs (AMD EPYC).", "phono3py and FourPhonon, phonon Boltzmann transport with three-phonon scattering and randomly sampled four-phonon processes, after a fit of force constants to given forces (12 atoms, 726 three-phonon q-points): 4.1 min on 16 vCPUs (Intel Xeon).", "Together these used 3.9 vCPU-hours."]}}